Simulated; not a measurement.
{"formula": "C10H12CuN4O6", "space_group": "P-1", "property": "magnetic ground state among collinear orders", "method": {"name": "r²SCAN+rVV10", "program": "dft", "known_error": "On insulators without a U in our tests, it told rightly whether a magnet has a net moment or is an antiferromagnet in 124 of 135, missed measured ordered moments by 0.4 μB on average, and gave an order to 9 of 22 that really have none. Its competing phases and elements may have used any of our builds. Put on one zero, their energies agreed within 0.13 meV per atom in nine of ten, but about one magnetic run in fifty ended in another state."}, "notes": ["The moments are spins alone, and a site's is that within a sphere whose radius is about 0.4 of its atom's shortest bond.", "A label such as O1 counts that element's sites, in the structure's order.", "r²SCAN binds monovalent Cu in oxides too weakly against divalent Cu and the metal, by about 0.1 eV for each Cu atom in our test against measurement. So it makes Cu₂O unstable against CuO and Cu, though the real one is stable.", "Without a U, the gap in r²SCAN+rVV10 of a compound with moments on an open d shell can be several times too narrow."], "caution": "Some of these results are doubtful; see the notes after them.", "values": {"magnetic_order": "antiferromagnetic", "kind_of_order_is_decided_in_this_method": false, "net_moment_μB_per_formula_unit": 0.0, "site_moments_μB": {"Cu": [0.67, -0.67], "O1": [0.05, -0.05], "O4": [0.06, -0.06], "N1": [0.05, -0.05], "N3": [0.05, -0.05]}, "list_of_orders": [{"order": "spins opposed in all of the Cu–Cu pairs at 4.93 Å, none at 5.33 Å, all at 6.65 Å and none at 8.07 Å", "energy_meV_per_magnetic_atom": -0.2}, {"order": "spins opposed in all of the Cu–Cu pairs at 4.93 Å, none at 5.33 Å, none at 6.65 Å and none at 8.07 Å", "energy_meV_per_magnetic_atom": -0.2}, {"order": "spins opposed in all of the Cu–Cu pairs at 4.93 Å, all at 5.33 Å, none at 6.65 Å and all at 8.07 Å", "energy_meV_per_magnetic_atom": -0.2}, {"order": "the ground state's order (spins opposed in all of the Cu–Cu pairs at 4.93 Å, all at 5.33 Å, all at 6.65 Å and all at 8.07 Å)", "energy_meV_per_magnetic_atom": -0.2}, {"order": "parallel spins", "energy_meV_per_magnetic_atom": 0}]}, "structure": {"cell": {"a": 7.794, "b": 9.056, "c": 9.088, "alpha": 72.28, "beta": 75.11, "gamma": 83.19}, "sites": [["Cu", "2i", 0.1413, 0.237, 0.0356], ["C", "2i", 0.018, 0.4744, 0.7771], ["C", "2i", 0.0428, 0.7569, 0.6431], ["C", "2i", 0.0571, 0.3829, 0.335], ["C", "2i", 0.0788, 0.6744, 0.1866], ["C", "2i", 0.1376, 0.9492, 0.693], ["C", "2i", 0.2152, 0.4315, 0.7173], ["C", "2i", 0.225, 0.9498, 0.5418], ["C", "2i", 0.2489, 0.354, 0.2622], ["C", "2i", 0.4848, 0.2947, 0.098], ["C", "2i", 0.4592, 0.6632, 0.7908], ["O", "2i", 0.045, 0.7853, 0.0682], ["O", "2i", 0.176, 0.6844, 0.2702], ["O", "2i", 0.2624, 0.0061, 0.0312], ["O", "2i", 0.2874, 0.3345, 0.8217], ["O", "2i", 0.29, 0.4876, 0.577], ["O", "2i", 0.4727, 0.9038, 0.2367], ["N", "2i", 0.0247, 0.8281, 0.7549], ["N", "2i", 0.1633, 0.8278, 0.5133], ["N", "2i", 0.3023, 0.3054, 0.133], ["N", "2i", 0.3908, 0.3742, 0.3113], ["H", "2i", 0.0049, 0.4986, 0.8906], ["H", "2i", 0.0434, 0.403, 0.4498], ["H", "2i", 0.1481, 0.0255, 0.7608], ["H", "2i", 0.2007, 0.7937, 0.4121], ["H", "2i", 0.1762, 0.9289, 0.0446], ["H", "2i", 0.326, 0.0212, 0.454], ["H", "2i", 0.3272, 0.9601, 0.1166], ["H", "2i", 0.3845, 0.4179, 0.4045], ["H", "2i", 0.3282, 0.6581, 0.7752], ["H", "2i", 0.4285, 0.0435, 0.8465], ["H", "2i", 0.4392, 0.7408, 1.0036], ["H", "2i", 0.4863, 0.2043, 0.751]], "relaxed_in": "r²SCAN+rVV10", "starting_structure": "a measured one from the Crystallography Open Database"}, "ground_state": {"method": "r²SCAN+rVV10", "program": "dft", "energy_above_hull_meV_per_atom": 160}, "notes_on_the_results": {"notes": ["By their coarse meshes of k-points, the list's energies can be several meV off.", "The lowest orders that were compared lie within 1 meV per magnetic atom of each other, so in this method the crystal would order only below about 10 K, if at all, unless other pairs of spins couple more strongly.", "Its volume ends 5% smaller than in the measured structure from which it began. The calculation leaves out thermal and zero-point expansion.", "The magnetic order is undecided, since the lowest states are too close to rank with confidence. One of them has a net moment of 1.0 μB per formula unit, and the values are for another. Spins are opposed in all of the Cu–Cu pairs at 4.93 Å and in all at 5.33 Å. The spins form alternating (010) layers, 4.1 to 4.5 Å apart.", "This is the lowest state found from 17 collinear starts. The list's distances and energies, per Cu, are from rougher runs with fewer k-points, on the structure relaxed from parallel spins. With the full k-points, and relaxed only where that promised a gain, this state lies 0.2 meV per Cu below parallel spins. Relaxing this order promised next to no gain, so its structure is the one to which the parallel start relaxed. The gap depends on the order: in r²SCAN+rVV10 and on the same k-points, another state, with a net moment of 1.0 μB per formula unit, has a gap that is 0.07 eV narrower. The list leaves out further states, from −0.1 up."]}}